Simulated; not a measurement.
{"formula": "C10H8FNO2S", "space_group": "P-1", "property": "spin–orbit splittings at the band edges", "method": {"name": "r²SCAN with spin–orbit coupling", "program": "dft", "known_error": "In our tests on 11 semiconductors with no atom heavier than tellurium, r²SCAN's split-off energies were typically 5% under the measured ones (in Carrier and Wei, arXiv:cond-mat/0403409), while its gaps are usually too narrow, and its spin splittings have had only one test against measurement (Sakano et al., arXiv:1205.3005)."}, "notes": ["The bands, and so the gap, were made self-consistent with spin–orbit coupling, with no atom moved.", "The crystal has an inversion, which with time reversal keeps every level twofold, so no band's spins are split.", "Coordinates of k are in the reciprocal axes of the conventional cell.", "The remaining notes are on the crystal's structure and ground state.", "In a crystal of molecules, the gap in r²SCAN+rVV10 was typically 35 to 45% narrower than by G₀W₀ in our tests."], "values": {"r²SCAN_gap_without_the_coupling_eV": 4.33, "r²SCAN_gap_with_the_coupling_eV": 4.33, "valence_top_at": "near k = (0.48, 0.31, 0.08)", "conduction_bottom_at": "zone-boundary point k = (0, 0.5, 0)", "valence_spin_splitting_meV": 0, "valence_spin_splitting_coefficient_α_eV_Å": 0, "conduction_spin_splitting_meV": 0, "conduction_spin_splitting_coefficient_α_eV_Å": 0}, "structure": {"cell": {"a": 7.183, "b": 8.344, "c": 8.449, "alpha": 73.09, "beta": 81.44, "gamma": 72.94}, "sites": [["C", "2i", 0.0483, 0.2818, 0.355], ["C", "2i", 0.0741, 0.1748, 0.5193], ["C", "2i", 0.0928, 0.5374, 0.6699], ["C", "2i", 0.1464, 0.6702, 0.7221], ["C", "2i", 0.242, 0.0392, 0.0494], ["C", "2i", 0.2718, 0.8749, 0.0272], ["C", "2i", 0.3093, 0.054, 0.1891], ["C", "2i", 0.3637, 0.7286, 0.145], ["C", "2i", 0.4038, 0.909, 0.3077], ["C", "2i", 0.429, 0.7457, 0.2849], ["H", "2i", 0.0483, 0.4302, 0.7588], ["H", "2i", 0.1373, 0.6553, 0.8543], ["H", "2i", 0.1715, 0.1535, 0.9576], ["H", "2i", 0.2245, 0.8646, 0.9157], ["H", "2i", 0.257, 0.7295, 0.648], ["H", "2i", 0.3868, 0.6005, 0.1273], ["H", "2i", 0.4583, 0.9231, 0.4143], ["H", "2i", 0.5009, 0.6318, 0.3764], ["O", "2i", 0.2165, 0.3919, 0.0679], ["O", "2i", 0.4224, 0.2624, 0.3109], ["N", "2i", 0.1028, 0.0885, 0.6524], ["S", "2i", 0.2682, 0.2606, 0.2205], ["F", "2i", 0.1841, 0.4966, 0.5283]], "relaxed_in": "r²SCAN+rVV10", "starting_structure": "a measured one from the Crystallography Open Database"}, "ground_state": {"method": "r²SCAN+rVV10", "program": "dft", "energy_above_hull_meV_per_atom": 372, "magnetic_order": "none"}, "notes_on_the_results": {"notes": ["Without the coupling, neither edge is a threefold level that lies clear of the other bands, so no split-off energy is given."]}, "run_times": {"this_property": ["r²SCAN single point, 2 runs (46 atoms): 8 s (24 k-points) and 19 s (96 k-points) on 16 vCPUs.", "r²SCAN single point with band energies, 2 runs (46 atoms, 24 k-points): 20 s (bands at 93 k-points) and 26 s (bands at 45 k-points) on 16 vCPUs (Intel Xeon).", "r²SCAN+SOC single point with band energies (46 atoms, 24 k-points, with a search for the band edges over many further k-points): 21 s on 16 vCPUs (AMD EPYC).", "Together these used 25 vCPU-minutes."]}}